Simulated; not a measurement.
{"formula": "K2B2Se3O10", "space_group": "Pnma", "property": "electric field gradients and quadrupole couplings", "method": {"name": "r²SCAN", "program": "dft", "known_error": "In our tests on 74 crystals, 83 quadrupole couplings of various elements lay typically 10% from the measured ones, and within 25% four times in five, though small ones can be far off."}, "notes": ["The gradients are for atoms at rest. Vzz is the tensor's principal value of largest size. A coupling is the size of eQVzz/h, for the isotope's tabulated quadrupole moment Q (Stone, IAEA, INDC(NDS)-0833, 2021). A site's number counts its element's sites in the structure's order.", "The remaining notes are on the crystal's structure and ground state.", "The gap in r²SCAN is typically 20 to 30% too narrow, by our tests."], "structure": {"cell": {"a": 14.445, "b": 15.657, "c": 4.702}, "sites": [["K", "8d", 0.1365, 0.0514, 0.2384], ["B", "8d", 0.012, 0.6678, 0.2759], ["Se", "4c", 0.1637, 0.25, 0.7467], ["Se", "8d", 0.1153, 0.6385, 0.7767], ["O", "4c", 0.1821, 0.25, 0.4031], ["O", "4c", 0.4469, 0.25, 0.7527], ["O", "8d", 0.0155, 0.6293, 0.5657], ["O", "8d", 0.0609, 0.6047, 0.0898], ["O", "8d", 0.0879, 0.164, 0.8064], ["O", "8d", 0.1748, 0.5518, 0.7061]], "relaxed_in": "r²SCAN", "starting_structure": "a calculated one from the Materials Project"}, "values": {"sites": {"K": {"Vzz_1e21_V_per_m2": -1.36, "asymmetry": 0.78, "isotope": "39K", "quadrupole_coupling_size_MHz": 1.99, "highest_NQR_line_MHz": 1.09}, "B": {"Vzz_1e21_V_per_m2": -0.54, "asymmetry": 0.19, "Vzz_axis": "towards a neighbouring O", "isotope": "11B", "quadrupole_coupling_size_MHz": 0.527, "highest_NQR_line_MHz": 0.265}, "Se1": {"Vzz_1e21_V_per_m2": -40.7, "asymmetry": 0.41}, "Se2": {"Vzz_1e21_V_per_m2": -36.9, "asymmetry": 0.22}, "O1": {"Vzz_1e21_V_per_m2": 13.2, "asymmetry": 0.37, "isotope": "17O", "quadrupole_coupling_size_MHz": 8.18, "highest_NQR_line_MHz": 2.39}, "O2": {"Vzz_1e21_V_per_m2": 10.3, "asymmetry": 0.45, "isotope": "17O", "quadrupole_coupling_size_MHz": 6.36, "highest_NQR_line_MHz": 1.84}, "O3": {"Vzz_1e21_V_per_m2": 13.7, "asymmetry": 0.56, "isotope": "17O", "quadrupole_coupling_size_MHz": 8.46, "highest_NQR_line_MHz": 2.41}, "O4": {"Vzz_1e21_V_per_m2": 14.0, "asymmetry": 0.49, "isotope": "17O", "quadrupole_coupling_size_MHz": 8.68, "highest_NQR_line_MHz": 2.5}, "O5": {"Vzz_1e21_V_per_m2": 13.8, "asymmetry": 0.61, "isotope": "17O", "quadrupole_coupling_size_MHz": 8.56, "highest_NQR_line_MHz": 2.42}, "O6": {"Vzz_1e21_V_per_m2": 13.9, "asymmetry": 0.24, "isotope": "17O", "quadrupole_coupling_size_MHz": 8.62, "highest_NQR_line_MHz": 2.56}}}, "ground_state": {"method": "r²SCAN", "program": "dft", "energy_above_hull_meV_per_atom": 0, "magnetic_order": "none"}, "notes_on_the_results": {"notes": ["By Löwdin's projections, B's p orbital along the axis of Vzz holds 0.59 electrons, and the two across it 0.59 each on average. These counts move charge from anions to cations, so they compare only between sites with like neighbours, and to about 0.03 electron. In our tests an imbalance of under 0.2 electron followed the gradient poorly."]}, "run_times": {"this_property": ["r²SCAN single point with electric field gradients (68 atoms, 40 k-points): 27 s on 16 vCPUs (Intel Xeon).", "r²SCAN single point (68 atoms, 40 k-points): 67 s on 16 vCPUs (Intel Xeon).", "Together these used 25 vCPU-minutes."]}}